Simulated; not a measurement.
{"formula": "CuMn7(PO4)12", "space_group": "P1", "property": "magnetic ground state among collinear orders", "method": {"name": "r²SCAN+U (U = 1.7 eV on Mn)", "program": "dft", "known_error": "On oxides and halides with a U in our tests, it told rightly whether a magnet has a net moment or is an antiferromagnet in 158 of 184, missed measured ordered moments by 0.3 μB on average, and gave an order to 10 of 11 that really have none. Its competing phases and elements may have used any of our builds. Put on one zero, their energies agreed within 0.13 meV per atom in nine of ten, but about one magnetic run in fifty ended in another state."}, "notes": ["The moments are spins alone, and a site's is that within a sphere whose radius is about 0.4 of its atom's shortest bond.", "A label such as Mn1 counts that element's sites, in the structure's order.", "The polarisation is averaged over about 0.1 eV.", "r²SCAN binds monovalent Cu in oxides too weakly against divalent Cu and the metal, by about 0.1 eV for each Cu atom in our test against measurement. So it makes Cu₂O unstable against CuO and Cu, though the real one is stable."], "caution": "Some of these results are doubtful; see the notes after them.", "values": {"magnetic_order": "ferrimagnetic", "kind_of_order_is_decided_in_this_method": false, "net_moment_μB_per_formula_unit": 0.0, "site_moments_μB": {"Cu": 0.38, "Mn1": 2.5, "Mn2": -2.46, "Mn3": 2.63, "Mn4": -2.54, "Mn5": 2.51, "Mn6": -2.45, "Mn7": 2.62, "O1": -0.03, "O2": -0.09, "O4": -0.11, "O6": -0.04, "O7": -0.07, "O8": -0.09, "O9": -0.03, "O10": -0.06, "O11": -0.12, "O12": -0.11, "O13": -0.07, "O14": -0.09, "O15": -0.08, "O16": -0.05, "O17": -0.07, "O18": -0.08, "O20": -0.07, "O21": -0.09, "O23": -0.05, "O24": -0.05, "O25": -0.1, "O26": -0.06, "O27": -0.05, "O28": -0.09, "O30": -0.04, "O31": -0.09, "O32": -0.05, "O33": -0.1, "O34": -0.06, "O35": -0.08, "O36": -0.08, "O37": -0.04, "O38": -0.04, "O39": -0.07, "O40": -0.09, "O42": -0.08, "O44": -0.07, "O45": -0.11, "O47": -0.08}, "spin_polarisation_at_fermi_level_percent": 98, "whole_band_gap_of_the_insulating_spin_eV": 0.75, "list_of_orders": [{"order": "spins opposed in none of the Mn6–Mn7 pairs at 4.54 Å, none of the Mn4–Mn5 pairs at 4.54 Å, none of the Cu–Mn1 pairs at 4.54 Å, all of the Mn2–Mn3 pairs at 4.54 Å and none of the Mn3–Mn4 pairs at 4.77 Å", "energy_meV_per_magnetic_atom": -0.4}, {"order": "the ground state's order (spins opposed in all of the Mn6–Mn7 pairs at 4.54 Å, all of the Mn4–Mn5 pairs at 4.54 Å, none of the Cu–Mn1 pairs at 4.54 Å, all of the Mn2–Mn3 pairs at 4.54 Å and all of the Mn3–Mn4 pairs at 4.77 Å)", "energy_meV_per_magnetic_atom": 0.0}, {"order": "parallel spins", "energy_meV_per_magnetic_atom": 0}]}, "structure": {"cell": {"a": 8.103, "b": 8.356, "c": 11.421, "alpha": 90.12, "beta": 90.91, "gamma": 90.06}, "sites": [["Cu", "1a", 0.0002, -0.0014, 0.0026], ["Mn", "1a", 0.002, 0.4407, 0.7716], ["Mn", "1a", 0.0002, 0.9406, 0.5063], ["Mn", "1a", 0.0045, 0.4961, 0.2728], ["Mn", "1a", 0.499, 0.4385, 0.5048], ["Mn", "1a", 0.503, 0.9971, 0.2714], ["Mn", "1a", 0.502, 0.4969, 0.0079], ["Mn", "1a", 0.5059, 0.9385, 0.7758], ["P", "1a", 0.1415, 0.0826, 0.7457], ["P", "1a", 0.1445, 0.3503, 0.0365], ["P", "1a", 0.2168, 0.2172, 0.3985], ["P", "1a", 0.2881, 0.7186, 0.3799], ["P", "1a", 0.3596, 0.5833, 0.7415], ["P", "1a", 0.3616, 0.8534, 0.0322], ["P", "1a", 0.6411, 0.3527, 0.2454], ["P", "1a", 0.6443, 0.0841, 0.5378], ["P", "1a", 0.7201, 0.2198, 0.8974], ["P", "1a", 0.7886, 0.7195, 0.8809], ["P", "1a", 0.8593, 0.8528, 0.2379], ["P", "1a", 0.8626, 0.5827, 0.5323], ["O", "1a", 0.0214, 0.441, 0.1126], ["O", "1a", 0.0195, 0.0209, 0.8383], ["O", "1a", 0.0642, 0.141, 0.4515], ["O", "1a", 0.0851, 0.2488, 0.7066], ["O", "1a", 0.1137, 0.3944, 0.9096], ["O", "1a", 0.1251, 0.9658, 0.6425], ["O", "1a", 0.1468, 0.166, 0.0492], ["O", "1a", 0.1615, 0.3383, 0.3051], ["O", "1a", 0.1799, 0.8429, 0.9919], ["O", "1a", 0.183, 0.5404, 0.7035], ["O", "1a", 0.1874, 0.6412, 0.2783], ["O", "1a", 0.1842, 0.8417, 0.4439], ["O", "1a", 0.317, 0.0937, 0.3329], ["O", "1a", 0.3171, 0.2958, 0.4995], ["O", "1a", 0.3207, 0.3955, 0.0764], ["O", "1a", 0.3221, 0.0852, 0.7863], ["O", "1a", 0.3437, 0.5985, 0.4732], ["O", "1a", 0.3711, 0.7662, 0.7306], ["O", "1a", 0.3774, 0.9672, 0.1358], ["O", "1a", 0.3913, 0.534, 0.8679], ["O", "1a", 0.4147, 0.6851, 0.0714], ["O", "1a", 0.4406, 0.7966, 0.3282], ["O", "1a", 0.479, 0.9084, 0.936], ["O", "1a", 0.4823, 0.493, 0.6646], ["O", "1a", 0.5277, 0.4048, 0.345], ["O", "1a", 0.5243, 0.9879, 0.6132], ["O", "1a", 0.5687, 0.2944, 0.9549], ["O", "1a", 0.5856, 0.1867, 0.2044], ["O", "1a", 0.6172, 0.0428, 0.4094], ["O", "1a", 0.6234, 0.4715, 0.1448], ["O", "1a", 0.6302, 0.2662, 0.5554], ["O", "1a", 0.6614, 0.0985, 0.8056], ["O", "1a", 0.6804, 0.584, 0.492], ["O", "1a", 0.6819, 0.8938, 0.2017], ["O", "1a", 0.6874, 0.7946, 0.7794], ["O", "1a", 0.6872, 0.5958, 0.9471], ["O", "1a", 0.8141, 0.3456, 0.8299], ["O", "1a", 0.8195, 0.1483, 1.0019], ["O", "1a", 0.8233, 0.3502, 0.285], ["O", "1a", 0.8224, 0.0427, 0.5753], ["O", "1a", 0.8386, 0.8363, 0.9796], ["O", "1a", 0.8739, 0.6701, 0.2245], ["O", "1a", 0.8806, 0.4679, 0.6346], ["O", "1a", 0.8893, 0.8974, 0.3661], ["O", "1a", 0.9145, 0.7513, 0.5709], ["O", "1a", 0.9406, 0.6422, 0.8284], ["O", "1a", 0.9764, 0.5303, 0.4333], ["O", "1a", 0.9848, 0.9515, 0.1684]], "relaxed_in": "r²SCAN+U (U = 1.7 eV on Mn)", "starting_structure": "a calculated one from the Alexandria database"}, "ground_state": {"method": "r²SCAN+U", "program": "dft", "energy_above_hull_meV_per_atom": 108}, "notes_on_the_results": {"notes": ["By their coarse meshes of k-points, the list's energies can be several meV off.", "The magnetic order is undecided, since the lowest states are too close to rank with confidence. One of them has a net moment of 12.0 μB per formula unit, and the values are for another. Spins are opposed in all of the Mn4–Mn5 pairs at 4.55 Å and in all of the Mn6–Mn7 pairs at 4.55 Å.", "This is the lowest state found from 61 collinear starts. The list's distances and energies, per Cu or Mn atom, are from rougher runs with fewer k-points, on the structure relaxed from parallel spins. With the two compared states relaxed and with the full k-points, this state lies 3.0 meV per Cu or Mn atom below parallel spins. The order that is lowest in the list has no final run to set against this one, so the pattern of the opposed spins is in doubt. The list leaves out further states, from 0.0 up.", "The electrons with a U may settle in several states, and this is the lowest that a search found in this cell.", "The ground state's Fermi level lies about 0.7 eV below a gap of about 1.3 eV, with 7 holes between them for every 68 atoms. It is a half-metal, with its gap in the spin of the negative moments.", "The crystal comes out as a metal with its U, which suits insulators: a U favours moments, and an order of charges or orbitals that would open a gap can be missed."]}}